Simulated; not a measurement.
{"formula": "SnS2", "space_group": "Fd-3m", "property": "band gap's change with temperature", "method": {"name": "the non-adiabatic theory of Allen, Heine and Cardona, with r²SCAN's electrons and harmonic phonons from displaced atoms in a supercell, and a learned potential's thermal expansion", "program": "VASP 6.6.1, with our DFT code for the Born charges, the electronic permittivity and the expansion's effect on the gap; UPET 0.3.1 for the learned potentials; phonopy 4.13.0 to test the phonons; and our own scripts for the force constants, the longest polar waves, Fröhlich's estimate and the expansion", "known_error": "In our tests on tetrahedral group IV, III–V and II–VI semiconductors, 12 slopes near 300 K were typically 12% off measurement, mostly too gentle, and 15 zero-point shifts 40% off (most against the values in Miglio et al., arXiv:2011.12765), mostly too large in size, but other crystals may err far more: in LiH the method missed nearly all of the gap's measured fall from 0 to 300 K."}, "notes": ["Each shift, and each change of the cell, is from the static crystal, whose atoms are at rest. A band edge's shift is positive upward in energy. The edges' wave vectors are the ground state's, and a real or warm crystal may order its valleys otherwise. Excitons, spin–orbit coupling and the phonons' anharmonicity are left out.", "The thermal expansion is by the quasi-harmonic approximation to first order, in the learned potential PET-OMAD, on a structure that the potential relaxed and DFT didn't. Its strains are put on the cell that is given, and DFT gives their effect on the gap.", "Such potentials' expansions are typically 10 to 20% off measurement, and sometimes far more.", "The phonons were calculated in one supercell, of 48 atoms and with one wave vector for its electrons, and interpolated to a mesh of 12×12×12, with a correction for longer polar waves.", "A broadening of the levels by 20 meV leaves the polar phonons' part of the slope unsure by about 20%, and usually too steep.", "Fröhlich's binding, αħω, is what the field of the polar phonons alone would give a carrier at its band edge, and is only for comparison. Its mass is the square of the mean of √m over directions and over the edge's bands, a polar phonon's energy from the edge.", "A band edge's k is in the reciprocal vectors of the cell that is given.", "The gap at 300 K is the ground state's gap without spin–orbit coupling plus the shift, so it has that gap's error.", "The remaining notes are on the crystal's structure and ground state.", "The gap in r²SCAN is typically 20 to 30% too narrow, by our tests."], "values": {"slope_at_300_K_meV_per_K": -0.55, "zero_point_shift_meV": -129, "shift_at_300_K_meV": -235, "change_from_0_to_300_K_meV": -106, "band_gap_at_300_K_in_r²SCAN_eV": 1.3, "by_vibrations_at_a_fixed_lattice": {"slope_at_300_K_meV_per_K": -0.58, "zero_point_shift_meV": -136, "shift_at_300_K_meV": -245}, "by_thermal_expansion": {"slope_at_300_K_meV_per_K": 0.03, "zero_point_shift_meV": 6, "shift_at_300_K_meV": 10}, "valence_edge_at_a_fixed_lattice": {"at": "a point near k = (0.67, 0.67, 0)", "slope_at_300_K_meV_per_K": 0.4, "zero_point_shift_meV": 84, "shift_at_300_K_meV": 164}, "conduction_edge_at_a_fixed_lattice": {"at": "Γ", "slope_at_300_K_meV_per_K": -0.17, "zero_point_shift_meV": -51, "shift_at_300_K_meV": -81}, "frohlich_coupling": {"hole": 1.7, "electron": 1.0}, "frohlich_binding_meV": {"hole": 57, "electron": 35}, "frohlich_mass_m_e": {"hole": 1.2, "electron": 0.44}, "mean_electronic_permittivity": 6.4, "mean_static_permittivity": 12.5, "mean_polar_phonon_meV": 33, "mean_phonon_meV": 26, "rms_displacement_along_one_axis_pm": {"S": {"0 K": 5.1, "300 K": 9.4}, "Sn": {"0 K": 3.8, "300 K": 9.3}}, "volume_change_in_a_learned_potential_percent": {"0 K": 0.41, "300 K": 0.68}}, "measured": ["Measured on SnS2 (CdI2 type, P-3m1): band gap 2.21 eV (single crystal, 300 K, indirect, allowed transitions, optical absorption).", "Measured on SnS2 (hexagonal, P-3m1): band gap 2.22 eV (300 K).", "Measured on SnS2 (P-3m1): band gap 2.22 eV (single crystal, n-type, grown by chlorine vapor transport).", "Measured on SnS2 (P-3m1): electronic permittivity 5.7 (along c).", "Measured on SnS2 (P-3m1): electronic permittivity 7.6 (in the basal plane).", "Measured on SnS2 (P-3m1): electronic permittivity 5.7 (along c, infrared reflectivity).", "Measured on SnS2 (P-3m1): static permittivity 6.2 (along c, infrared reflectivity).", "Measured on SnS2 (P-3m1): static permittivity 6.2 (along c)."], "structure": {"origin_choice": 2, "cell": {"a": 10.44}, "sites": [["Sn", "16c", 0, 0, 0], ["S", "32e", 0.2469, 0.2469, 0.2469]], "relaxed_in": "r²SCAN", "starting_structure": "a calculated one from the Materials Project"}, "ground_state": {"method": "r²SCAN", "program": "our DFT code", "energy_above_hull_meV_per_atom": 0, "band_gap_eV": 1.53, "band_gap_with_spin_orbit_eV": 1.53, "magnetic_order": "none"}, "notes_on_the_results": {"notes": ["A second learned potential, PET-MAD, gives its own expansion, likewise of a structure that it relaxed, which moves the gap by +6 meV at 0 K and +12 meV at 300 K, with a slope of +0.031 meV/K.", "Halving that mesh moves the shifts at 0 and 300 K by 19 and 4 meV, and the slope by 0.09 meV/K.", "In VASP's runs for the vibrations, the gap between the wave vectors of the ground state's edges is 1.54 eV before any shift."]}, "run_times": {"this_property": ["Our DFT code, r²SCAN single point, 8 runs (12 atoms): from 6 s (4×4×4 k-mesh) to 8 s (5×5×5 k-mesh) on 4 vCPUs (AMD EPYC), summing to 53 s.", "Our DFT code, r²SCAN DFPT permittivity and Born charges with their ground state (12 atoms, 4×4×4 k-mesh, further k-points of its own for the field's response): 22 s on 4 vCPUs (AMD EPYC 9R45).", "The learned potential PET-OMAD, relaxation, and quasi-harmonic phonons in supercells (12-atom unit cell): 37 s on 4 vCPUs (Intel Xeon).", "Our DFT code, r²SCAN single point with band energies, 7 runs (12 atoms, 3×3×3 k-mesh, bands at 10 k-points): 6 to 8 s each on 4 vCPUs (AMD EPYC), summing to 45 s.", "The learned potential PET-MAD, relaxation, and quasi-harmonic phonons in supercells (12-atom unit cell): 47 s on 4 vCPUs (Intel Xeon).", "Our DFT code, r²SCAN single point with band energies (12 atoms, 3×3×3 k-mesh, bands at 1 k-point): 6 s on 4 vCPUs (AMD EPYC)."]}}